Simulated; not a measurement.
{"formula": "Ti6AlSn", "space_group": "P-6m2", "property": "plasma frequency and Fermi velocity", "method": {"name": "r²SCAN", "program": "The DFT code and BoltzTraP2 26.3.1", "known_error": "In our tests on 28 metals, its plasma frequencies missed the measured ones by 13% in the median and were mostly too high, most of all in the magnets Fe and FeSn, at 1.7 and 2.6 times the measured."}, "notes": ["BoltzTraP2 interpolated the bands from 780 irreducible k-points. The sums over the Fermi surface are at 300 K, without spin–orbit coupling. The plasma frequency is Drude's, unscreened. All electrons are taken to have one mean free path λ, which isn't calculated. Correlations that make electrons heavier are left out."], "values": {"plasma_frequency_eV": 2.42, "rms_fermi_velocity_1e5_m_per_s": 2.41, "resistivity_times_mean_free_path_1e-16_ohm_m2": 22.1, "lowest_plasma_frequency_eV": 2.08, "highest_plasma_frequency_eV": 2.98, "resistivity_times_mean_free_path_along_best_axis_1e-16_ohm_m2": 14.4, "resistivity_times_mean_free_path_along_worst_axis_1e-16_ohm_m2": 30.2}, "structure": {"cell": {"a": 5.824, "c": 4.697}, "sites": [["Ti", "3j", 0.5003, 0.4997, 0], ["Ti", "3k", 0.8358, 0.1642, 0.5], ["Al", "1a", 0, 0, 0], ["Sn", "1d", "1/3", "2/3", 0.5]], "relaxed_in": "r²SCAN", "starting_structure": "a calculated one from the Open Quantum Materials Database"}, "ground_state": {"method": "r²SCAN", "program": "dft", "energy_above_hull_meV_per_atom": 21, "magnetic_order": "none"}, "notes_on_the_results": {"notes": ["The plasma frequency is 2.08 eV in the ab plane and 2.98 along c, with a root mean square of 2.42. On their own k-mesh, these sums have 0.66 states per eV and atom at the Fermi level.", "The resistivity times λ is 30.2 × 10⁻¹⁶ Ω m² in the ab plane and 14.4 along c, with a harmonic mean of 22.1."]}, "run_times": {"this_property": ["r²SCAN single point with band energies, 2 runs (8 atoms, 441 k-points): 16 s (bands at 60 k-points) and 20 s (bands at 128 k-points) on 4 vCPUs (AMD EPYC).", "r²SCAN single point with band energies, 5 runs (8 atoms, 441 k-points): from 15 s (bands at 330 k-points) to 23 s (bands at 780 k-points) on 16 vCPUs (AMD EPYC), summing to 86 s.", "BoltzTraP2, band interpolation and Boltzmann transport, 4 runs (8 atoms, 8 bands): from 4 s (60 irreducible k-points) to 8 s (780 irreducible k-points) on 4 vCPUs, summing to 22 s.", "Together these used 27 vCPU-minutes."]}}